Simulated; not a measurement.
{"formula": "SrWO4", "space_group": "I4_1/a", "property": "a calculation that gave no result", "of": {"calculation": "a search for hops corrected by DFT", "settings": {"ion": "O", "by": "vacancy", "directions": 1}}, "method": {"name": "a search for hops corrected by DFT, for the crystal as relaxed in r²SCAN", "program": "UPET 0.3.1, and the DFT code"}, "notes": ["The remaining notes are on the crystal's structure and ground state.", "In a wide-gap oxide of Ti, V, Nb, Ta, Mo or W, the gap in r²SCAN is typically 0 to 15% below the measured edge of absorption, by our tests."], "structure": {"origin_choice": 2, "cell": {"a": 5.431, "c": 11.93}, "sites": [["Sr", "4a", 0, 0.25, 0.125], ["W", "4b", 0, 0.25, 0.625], ["O", "16f", 0.1411, 0.015, 0.7076]], "relaxed_in": "r²SCAN", "starting_structure": "a calculated one from the Materials Project"}, "ground_state": {"method": "r²SCAN", "program": "dft", "energy_above_hull_meV_per_atom": 0, "magnetic_order": "none"}, "notes_on_the_results": {"notes": ["No barrier is given for O by vacancies, since DFT didn't settle the saddle in 10 steps from the learned potential's structure. The search ran in the learned potential PET-MAD, in a supercell of 96 atoms that repeats every 10.9 Å, with the crystal's lattice held. The vacancy is made by removing O²⁻, against a uniform background charge. As the potential relaxes it in this supercell, without DFT, the vacancy can rest in several forms. The lowest turned up only along one of the paths, and is on a single site (1 atom of W has moved 1.1 Å). Another, which is 0.26 eV higher, is on a single site. In r²SCAN, the form that turned up along a path is the lowest, and the plain vacancy is 0.86 eV higher. Energies are counted from the vacancy's lowest form, and the potential's values, in the same supercell, are in brackets. Those come from structures that the potential relaxed and DFT didn't. The hops calculated in r²SCAN are one of 2.88 Å, with its saddle at 0.91 eV (0.97); one of 2.99 Å, at 1.29 eV (0.90). DFT's steps broke off before they had settled the saddle at 1.29 eV, so that energy is only the last step's, and is no result. The potential's own energies, on structures that it relaxed and DFT didn't, give 0.97 eV in this supercell. Taken as they stand, DFT's give a path in all three directions at 1.29 eV. That figure comes from a run that broke down, so it is no result. The potential's own figures are also in doubt, since the vacancy's forms shift against each other by 0.35 eV between supercells of 96 and 192 atoms. Within one search, any second potential only recalculates the energies, with no atom moved, and its figures aren't given here."]}, "run_times": {"this_calculation": ["The learned potential PET-MAD, relaxations and nudged elastic bands for a vacancy's hops (95 atoms, at least 6 paths, minima and saddles relaxed again with 191 atoms): 30 min on 16 vCPUs (AMD EPYC).", "The learned potential PET-MAD, finite-difference Hessian to precondition DFT's steps, 4 runs (95 atoms): 85 s to 1.8 min each on 4 vCPUs (Intel Xeon), summing to 6.5 min.", "r²SCAN single point, 31 runs (95 atoms, 1 k-point, charged cell): 29 to 41 s each on 4 vCPUs (AMD EPYC), summing to 18 min.", "Together these used 9.5 vCPU-hours."]}}